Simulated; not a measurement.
{"formula": "PtTi6N4", "space_group": "Cmcm", "property": "plasma frequency and Fermi velocity", "method": {"name": "r²SCAN", "program": "The DFT code and BoltzTraP2 26.3.1", "known_error": "In our tests on 28 metals, its plasma frequencies missed the measured ones by 13% in the median and were mostly too high, most of all in the magnets Fe and FeSn, at 1.7 and 2.6 times the measured."}, "notes": ["BoltzTraP2 interpolated the bands from 404 irreducible k-points. The sums over the Fermi surface are at 300 K, without spin–orbit coupling. The plasma frequency is Drude's, unscreened. All electrons are taken to have one mean free path λ, which isn't calculated. Correlations that make electrons heavier are left out."], "structure": {"cell": {"a": 3.044, "b": 10.289, "c": 16.014}, "sites": [["Pt", "4c", 0, 0.1637, 0.25], ["Ti", "4a", 0, 0, 0], ["Ti", "4c", 0, 0.8605, 0.25], ["Ti", "8f", 0, 0.2784, 0.0778], ["Ti", "8f", 0, 0.4639, 0.6467], ["N", "8f", 0, 0.0935, 0.6201], ["N", "8f", 0, 0.3626, 0.5391]], "relaxed_in": "r²SCAN", "starting_structure": "a calculated one from the Alexandria database"}, "values": {"plasma_frequency_eV": 3.1, "rms_fermi_velocity_1e5_m_per_s": 3.07, "resistivity_times_mean_free_path_1e-16_ohm_m2": 17.8, "lowest_plasma_frequency_eV": 2.04, "highest_plasma_frequency_eV": 4.18, "resistivity_times_mean_free_path_along_best_axis_1e-16_ohm_m2": 10.7, "resistivity_times_mean_free_path_along_worst_axis_1e-16_ohm_m2": 35.6}, "ground_state": {"method": "r²SCAN", "program": "dft", "energy_above_hull_meV_per_atom": 23, "magnetic_order": "none"}, "notes_on_the_results": {"notes": ["The plasma frequency is 4.18 eV along a, 2.69 along b and 2.04 along c, with a root mean square of 3.10. On their own k-mesh, these sums have 0.44 states per eV and atom at the Fermi level.", "The resistivity times λ is 10.7 × 10⁻¹⁶ Ω m² along a, 21.1 along b and 35.6 along c, with a harmonic mean of 17.8."]}, "run_times": {"this_property": ["r²SCAN single point with band energies, 5 runs (22 atoms, 216 k-points): from 16 s (bands at 72 k-points) to 54 s (bands at 320 k-points) on 16 vCPUs (AMD EPYC), summing to 3.0 min.", "BoltzTraP2, band interpolation and Boltzmann transport, 3 runs (22 atoms): from 3 s (11 bands, 72 irreducible k-points) to 4 s (12 bands, 404 irreducible k-points) on 4 vCPUs (AMD EPYC), summing to 10 s.", "Together these used 49 vCPU-minutes."]}}